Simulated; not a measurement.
{"formula": "Li2Hf(BO3)2", "space_group": "P-3", "property": "Bader charges", "method": {"name": "r²SCAN+rVV10, with Bader's analysis of the density", "program": "our DFT code", "known_error": "In our tests on over 100 crystals, our DFT code's and VASP's mean charges of an element differed by 0.01 e in the median, and by about 0.3 e at most, in perchlorates, where our DFT code's match a calculation with all the electrons."}, "notes": ["A Bader charge is not an oxidation state: in a salt it's usually smaller, and in an alloy it also counts how the atoms share the space.", "Our own script averages the atoms' charges, and gives any maximum of the density on a bond between two like atoms of a non-metal or metalloid to those atoms.", "The values leave out spin–orbit coupling.", "The remaining notes are on the crystal's structure and ground state.", "The gap in r²SCAN+rVV10 is typically 20 to 30% too narrow, by our tests."], "structure": {"cell": {"a": 4.871, "c": 5.648}, "sites": [["Li", "2d", "1/3", "2/3", 0.3144], ["Hf", "1a", 0, 0, 0], ["B", "2d", "1/3", "2/3", 0.786], ["O", "6g", 0.063, 0.374, 0.7832]], "relaxed_in": "r²SCAN+rVV10", "starting_structure": "a calculated one from the Alexandria database"}, "values": {"mean_charges_e": {"Li": 0.91, "Hf": 2.8, "B": 2.41, "O": -1.57}, "mean_basin_volumes_Å3": {"Li": 3.4, "Hf": 9.8, "B": 1.6, "O": 16.0}}, "ground_state": {"method": "r²SCAN+rVV10", "program": "our DFT code", "energy_above_hull_meV_per_atom": 98, "magnetic_order": "none"}, "run_times": {"this_property": ["Our DFT code, r²SCAN+rVV10 single point with Bader charges (11 atoms, 375 k-points): 31 s on 4 vCPUs (Intel Xeon)."]}}